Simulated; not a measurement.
{"formula": "Na3Mg(CO3)(PO4)", "space_group": "P2_1/m", "property": "effective masses", "method": {"name": "r²SCAN without spin–orbit coupling or phonons, as the bare bands' conductivity masses, averaged over each edge's carriers at 300 K", "program": "The DFT code and BoltzTraP2 26.3.1", "known_error": "We have no test on bands as narrow as its holes', whose masses depend strongly on the functional, and whose real carriers often hop as small polarons, while in our tests the electrons' masses of 12 semiconductors were 8% off HSE06's."}, "notes": ["A carrier's mass is the harmonic mean over directions.", "The distance to the next band is the least at one k-point, among the states within 0.1 eV of the edge.", "Coordinates of k are in the reciprocal axes of the conventional cell.", "The remaining notes are on the crystal's structure and ground state.", "The gap in r²SCAN is typically 20 to 30% too narrow, by our tests."], "caution": "Some of these results are doubtful; see the notes after them.", "values": {"electron_mass_mₑ": 0.62, "electron_masses_by_direction_mₑ": {"at 8° from the normal to the bc plane": 0.58, "along b": 0.6, "at 8° from c": 0.68}, "electron_density_of_states_mass_mₑ": 0.61, "effective_density_of_conduction_states_at_300_K_per_cm3": 1.2e+19, "conduction_bottom_at": "Γ", "distance_to_the_next_conduction_band_eV": 0.96, "hole_mass_mₑ": 11, "hole_masses_by_direction_mₑ": {"along a": 7.0, "along b": 11, "along c": 30}, "hole_density_of_states_mass_mₑ": 14, "effective_density_of_valence_states_at_300_K_per_cm3": 1.3e+21, "valence_top_at": "near k = (0, 0.27, 0.49)", "distance_to_the_next_valence_band_eV": 0.0}, "structure": {"cell": {"a": 5.126, "b": 6.606, "c": 8.805, "beta": 90.31}, "sites": [["Na", "2e", 0.2367, 0.25, 0.0815], ["Na", "4f", 0.2517, 0.505, 0.7349], ["Mg", "2e", 0.7834, 0.25, 0.6467], ["C", "2e", 0.7313, 0.25, 0.936], ["P", "2e", 0.2939, 0.25, 0.415], ["O", "2e", 0.1503, 0.25, 0.5674], ["O", "2e", 0.5268, 0.25, 0.8499], ["O", "2e", 0.5914, 0.25, 0.4467], ["O", "2e", 0.7104, 0.25, 0.0812], ["O", "2e", 0.9576, 0.25, 0.8728], ["O", "4f", 0.2231, 0.0623, 0.3189]], "relaxed_in": "r²SCAN", "starting_structure": "a calculated one from the Materials Project"}, "ground_state": {"method": "r²SCAN", "program": "dft", "energy_above_hull_meV_per_atom": 0, "magnetic_order": "none"}, "notes_on_the_results": {"notes": ["HSE06 puts the valence top at Γ, so the holes' masses may differ from these.", "The remaining notes are on the crystal's structure and ground state.", "Learned potentials relaxed some other structures of this formula and put them higher, and DFT didn't calculate them, so one may still be lower."]}, "run_times": {"this_property": ["r²SCAN single point with band energies, 5 runs (26 atoms, 36 k-points): from 12 s (bands at 57 k-points) to 24 s (bands at 266 k-points) on 16 vCPUs (AMD EPYC), summing to 97 s.", "r²SCAN single point with band energies (26 atoms, 36 k-points, bands at 1 k-point): 11 s on 4 vCPUs (AMD EPYC).", "BoltzTraP2, band interpolation and Boltzmann transport (26 atoms, 7 bands, 530 irreducible k-points): 6 s on 4 vCPUs (AMD EPYC).", "Together these used 27 vCPU-minutes."]}}